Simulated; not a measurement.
{"material": "amorphous Si₀.₈Zn₀.₂O₁.₈ on monolayer WSe₂", "family": "amorphous insulators on monolayer channels", "design": {"channel": "WSe2", "host": "Si", "guest": "Zn", "share": 0.2, "nitrogen": 0}, "what": "one periodic stack of amorphous Si₀.₈Zn₀.₂O₁.₈ and monolayer WSe₂, with two interfaces", "formula": "W12Zn10H8O94Se24Si40", "method": "A stack is periodic, with one perfect trigonal prismatic sheet of 12 formula units between the two faces of a film of the insulator. The film was melted and quenched alone by the learned potential PET-MAD, with every mass set to 25 u, and four hydrogens on each face, which extra anions balance (two H₂O in an oxide). Restraints kept it within 21 Å, the anions apart, and each hydrogen on an anion near its face. That potential, with D3's dispersion, laid the sheet on the film and set the stack's height. Then r²SCAN+rVV10 relaxed its atoms for up to about eight steps at Γ, and r²SCAN at one other k-point lined up the sheet and the film's middle by the potentials at their atoms. The insulator's edges are medians over 6 cells of the glass alone, which PET-MAD quenched and r²SCAN relaxed. They are from PBE0 with 1/ε∞ of exact exchange, in one snapshot of PET-MAD's zero-point and 300 K vibrations. The sheet is cut from the 2H crystal, as r²SCAN+rVV10 relaxes that. Its edges are the free sheet's in HSE06, each moved as spin–orbit coupling moves r²SCAN's. The code is our DFT code, but for the crystal, the spin–orbit shifts and the glass's ε∞, which are VASP's.", "check_against_measurements": {"summary": "This method failed its check, against 20 barriers for holes by photoemission on MoS₂ and WS₂ of one or more layers. A change of insulator was 1.31 eV off (root mean square), where 0.5 was allowed and predicting no change gives 1.28. The values were 1.0 eV off, and the worst, one each of TiO₂ and ZnO, 2.5 eV. Three changes of channel on silica were 0.95 eV off, against 0.57. Six conduction edges by internal photoemission were from 0.4 eV too low to 1.4 eV too high. These figures are from before hydrogen was tethered to the anions in the melt. The channel's gap, which the barrier for electrons subtracts, is unchecked, as are the density, the permittivity and the bonds.", "properties": {}}, "caveats": ["The barriers rest on the dipoles of the film's faces, which the potential and the assumed amount of hydrogen set, and the standard errors leave that out. The potential feels no long-range field, and nothing keeps a film unpolarised. So a stack's barriers are for the film's middle, between faces whose own can differ by 2 eV. An insulator that is grown on a sheet may meet it quite differently, and its screening of the sheet's gap isn't included.", "A stack has a gap if r²SCAN gives it over 0.3 eV at its one k-point. The others are averaged in, and the mean is unsound if they are the majority.", "By our own rule, a cell is partly crystallised if its cations' strongest Bragg peak is over half a perfect crystal's. Glassy ones have 0.15 to 0.4 of it, and some lie between.", "The hybrid's gaps of these glasses can miss those of real films by about 2 eV either way. Silica's is 9.9 eV against a measured 8.9 (Afanas'ev and Stesmans, 2000).", "The quick quench leaves defects in some films, such as molecules of water, or silicon with under four anions."], "against_photoemission": "This very pair wasn't compared. In the check's SiO₂ on multilayer WSe₂, the insulator's conduction edge over the channel's valence edge is 0.41 eV below one group's measured value. This design may miss by another amount.", "this_stack": {"electron_barrier_ev": 1.699, "hole_barrier_ev": 4.823, "r2scan_gap_at_one_k_point_ev": 2.305}, "mean_of_all_stacks": {"electron_barrier_ev": 1.628, "hole_barrier_ev": 4.891, "percent_with_a_gap": 100.0}, "partly_crystallised": false, "strongest_bragg_peak_of_the_cations": 0.203, "closest_pair_across_without_hydrogen": {"atoms": "Se–O", "angstrom": 3.11}, "hydrogens_on_no_anion": 0, "oxygens_with_two_or_more_hydrogens": 1, "silicons_with_under_four_anions": 0, "quench_ps": 13.8, "structure_from_learned_potential": {"lattice_angstrom": [[11.424, 0.0, 0.0], [-5.712, 9.894, 0.0], [0.0, 0.0, 28.74]], "sites_fractional": [["W", 0.1625, 0.6668, 0.0569], ["Se", 0.8288, 0.3331, 0.9992], ["Se", 0.8287, 0.3329, 0.115], ["W", 0.3297, 0.9994, 0.0563], ["Se", 0.9952, 0.6655, 0.999], ["Se", 0.9962, 0.6673, 0.1146], ["W", 0.1619, 0.1662, 0.0565], ["Se", 0.8291, 0.8333, 0.9998], ["Se", 0.83, 0.8335, 0.1146], ["W", 0.3291, 0.4998, 0.0573], ["Se", 0.9954, 0.1665, 0.9988], ["Se", 0.9954, 0.1662, 0.1144], ["W", 0.4955, 0.8331, 0.0569], ["Se", 0.1622, 0.4992, 0.9997], ["Se", 0.1618, 0.5, 0.1148], ["W", 0.4954, 0.3323, 0.0573], ["Se", 0.1626, 0.9996, 0.9985], ["Se", 0.1628, 0.9991, 0.1135], ["W", 0.6617, 0.6657, 0.0574], ["Se", 0.3295, 0.3334, 0.9993], ["Se", 0.3281, 0.3321, 0.1147], ["W", 0.8283, 0.0005, 0.0569], ["Se", 0.4957, 0.6658, 0.9993], ["Se", 0.4955, 0.6669, 0.1151], ["W", 0.662, 0.1659, 0.057], ["Se", 0.3291, 0.8322, 0.9987], ["Se", 0.3287, 0.8333, 0.1146], ["W", 0.8291, 0.4995, 0.0573], ["Se", 0.4963, 0.1671, 0.9989], ["Se", 0.4948, 0.1651, 0.1148], ["W", 0.9964, 0.8327, 0.0566], ["Se", 0.6619, 0.4986, 0.9999], ["Se", 0.6626, 0.4997, 0.1151], ["W", 0.9949, 0.3324, 0.057], ["Se", 0.6619, 0.9997, 0.9989], ["Se", 0.6617, 0.9994, 0.1149], ["O", 0.3612, 0.5523, 0.3794], ["O", 0.4847, 0.9068, 0.7123], ["O", 0.033, 0.1112, 0.4186], ["Si", 0.6093, 0.8275, 0.3365], ["O", 0.3944, 0.2519, 0.3788], ["O", 0.9512, 0.3648, 0.4458], ["O", 0.4921, 0.6041, 0.4604], ["O", 0.1246, 0.6123, 0.4791], ["O", 0.7248, 0.3848, 0.3917], ["O", 0.2007, 0.5179, 0.8874], ["Si", 0.1624, 0.875, 0.6641], ["Si", 0.5164, 0.5167, 0.5001], ["O", 0.5317, 0.3938, 0.4713], ["O", 0.5343, 0.7145, 0.6804], ["Si", 0.4397, 0.7492, 0.7127], ["O", 0.1665, 0.8619, 0.2095], ["O", 0.0064, 0.7785, 0.6507], ["O", 0.7513, 0.8389, 0.3226], ["Si", 0.3899, 0.1554, 0.6671], ["O", 0.9478, 0.9725, 0.2628], ["O", 0.1922, 0.8411, 0.5306], ["Si", 0.8521, 0.0478, 0.7388], ["O", 0.9701, 0.1018, 0.7009], ["O", 0.6516, 0.8824, 0.5621], ["O", 0.7812, 0.4593, 0.3021], ["O", 0.2886, 0.6581, 0.6929], ["Si", 0.9553, 0.9667, 0.4461], ["O", 0.6363, 0.7138, 0.8249], ["Si", 0.8749, 0.5883, 0.2697], ["O", 0.1901, 0.4115, 0.4669], ["Si", 0.0354, 0.5104, 0.7729], ["O", 0.4497, 0.1252, 0.6197], ["O", 0.4674, 0.1277, 0.71], ["Si", 0.8589, 0.6584, 0.6676], ["O", 0.6068, 0.5836, 0.3818], ["O", 0.7732, 0.1343, 0.7353], ["Si", 0.5045, 0.6193, 0.7937], ["Si", 0.077, 0.6856, 0.5165], ["O", 0.3708, 0.4298, 0.5279], ["O", 0.379, 0.2393, 0.8498], ["Zn", 0.8089, 0.6792, 0.5507], ["O", 0.9001, 0.0706, 0.5782], ["O", 0.0873, 0.7295, 0.3753], ["O", 0.2547, 0.8511, 0.6257], ["O", 0.7748, 0.5925, 0.8227], ["O", 0.1412, 0.4793, 0.7999], ["Si", 0.2244, 0.4553, 0.8401], ["Si", 0.3395, 0.5945, 0.3275], ["Si", 0.9605, 0.101, 0.5268], ["O", 0.7258, 0.0897, 0.4114], ["O", 0.0506, 0.4742, 0.7162], ["O", 0.0746, 0.6638, 0.7853], ["Si", 0.4206, 0.2343, 0.4816], ["Zn", 0.2154, 0.2231, 0.3928], ["O", 0.1315, 0.1183, 0.2052], ["O", 0.1267, 0.056, 0.8343], ["O", 0.1807, 0.83, 0.7159], ["O", 0.7262, 0.294, 0.6685], ["O", 0.0372, 0.2462, 0.2651], ["O", 0.4827, 0.7122, 0.3064], ["Si", 0.0716, 0.1228, 0.256], ["O", 0.6302, 0.5971, 0.5352], ["Si", 0.3948, 0.1131, 0.392], ["O", 0.8504, 0.1137, 0.4928], ["Zn", 0.1408, 0.2132, 0.7196], ["Si", 0.6964, 0.8117, 0.6836], ["O", 0.2332, 0.6487, 0.33], ["O", 0.5782, 0.075, 0.5542], ["O", 0.0461, 0.4126, 0.5366], ["O", 0.9203, 0.0412, 0.789], ["Si", 0.2612, 0.8039, 0.5741], ["O", 0.7597, 0.7154, 0.6806], ["O", 0.0325, 0.6519, 0.2869], ["O", 0.7884, 0.5434, 0.6273], ["O", 0.008, 0.8677, 0.4271], ["O", 0.2414, 0.9925, 0.381], ["Si", 0.0621, 0.477, 0.5873], ["O", 0.1172, 0.3032, 0.3593], ["Si", 0.7844, 0.919, 0.5933], ["O", 0.1932, 0.1882, 0.2957], ["O", 0.8883, 0.8533, 0.8513], ["Zn", 0.7293, 0.56, 0.755], ["Si", 0.7689, 0.3918, 0.623], ["O", 0.4277, 0.1258, 0.4478], ["Si", 0.9849, 0.9549, 0.8106], ["O", 0.2261, 0.0376, 0.6668], ["Zn", 0.3871, 0.9739, 0.7493], ["O", 0.8384, 0.8173, 0.5908], ["Si", 0.5312, 0.1798, 0.5717], ["Si", 0.7549, 0.7074, 0.8525], ["Si", 0.1575, 0.312, 0.3056], ["O", 0.4017, 0.8208, 0.557], ["O", 0.3841, 0.5234, 0.8281], ["O", 0.2418, 0.4068, 0.7051], ["O", 0.269, 0.2388, 0.7672], ["O", 0.0111, 0.8594, 0.7739], ["Si", 0.0839, 0.6244, 0.337], ["O", 0.5859, 0.9346, 0.483], ["Si", 0.2346, 0.3273, 0.5009], ["O", 0.276, 0.463, 0.2931], ["O", 0.5686, 0.7891, 0.3909], ["Si", 0.5111, 0.6299, 0.405], ["O", 0.9248, 0.6372, 0.5193], ["O", 0.4336, 0.1937, 0.534], ["Si", 0.555, 0.9287, 0.5388], ["O", 0.74, 0.9308, 0.6461], ["O", 0.1795, 0.298, 0.8459], ["Si", 0.6546, 0.0984, 0.3623], ["O", 0.1105, 0.2286, 0.5331], ["O", 0.9167, 0.42, 0.6086], ["O", 0.154, 0.4735, 0.6291], ["Si", 0.2418, 0.2103, 0.8227], ["O", 0.857, 0.5428, 0.2154], ["O", 0.8407, 0.7091, 0.2726], ["O", 0.7695, 0.2334, 0.3366], ["O", 0.7932, 0.9106, 0.4404], ["O", 0.7374, 0.8875, 0.7332], ["Zn", 0.8357, 0.3304, 0.7235], ["Zn", 0.4058, 0.3925, 0.7226], ["Si", 0.0859, 0.8685, 0.3799], ["Si", 0.8094, 0.3901, 0.348], ["O", 0.9755, 0.4719, 0.3526], ["Si", 0.7317, 0.0062, 0.457], ["O", 0.4081, 0.3014, 0.6696], ["Zn", 0.9765, 0.2521, 0.4062], ["Si", 0.0717, 0.4489, 0.4802], ["O", 0.8617, 0.5811, 0.7142], ["O", 0.8787, 0.4127, 0.783], ["O", 0.665, 0.3233, 0.5804], ["O", 0.5487, 0.5319, 0.7597], ["Zn", 0.62, 0.0965, 0.6942], ["O", 0.0033, 0.884, 0.3368], ["Si", 0.8829, 0.848, 0.2999], ["O", 0.2758, 0.2299, 0.4702], ["O", 0.2662, 0.9204, 0.7978], ["O", 0.9823, 0.9843, 0.502], ["O", 0.51, 0.0923, 0.3678], ["O", 0.4506, 0.7045, 0.7655], ["Zn", 0.5824, 0.4161, 0.3948], ["O", 0.1327, 0.6407, 0.5709], ["Si", 0.1303, 0.8189, 0.7706], ["Si", 0.1844, 0.4987, 0.6853], ["O", 0.7186, 0.6523, 0.905], ["O", 0.626, 0.9744, 0.3286], ["H", 0.2114, 0.1993, 0.1952], ["H", 0.1488, 0.9348, 0.2149], ["H", 0.8502, 0.4567, 0.2096], ["H", 0.1366, 0.8058, 0.237], ["H", 0.7546, 0.7199, 0.9293], ["H", 0.8368, 0.5619, 0.8316], ["H", 0.2321, 0.499, 0.916], ["H", 0.3893, 0.1606, 0.8506]]}, "structure_after_r2scan": {"lattice_angstrom": [[11.424, 0.0, 0.0], [-5.712, 9.894, 0.0], [0.0, 0.0, 28.74]], "sites_fractional": [["W", 0.1663, 0.6552, 0.0565], ["Se", 0.8327, 0.3213, 0.9986], ["Se", 0.8327, 0.3211, 0.1148], ["W", 0.3334, 0.9873, 0.0561], ["Se", 0.9994, 0.6537, 0.9981], ["Se", 0.0005, 0.6551, 0.1148], ["W", 0.1653, 0.1538, 0.0562], ["Se", 0.8329, 0.8213, 0.9992], ["Se", 0.8336, 0.8213, 0.1145], ["W", 0.3337, 0.4878, 0.057], ["Se", 0.9991, 0.1545, 0.9981], ["Se", 0.9988, 0.1541, 0.1145], ["W", 0.4993, 0.8205, 0.0565], ["Se", 0.1666, 0.4873, 0.9994], ["Se", 0.166, 0.4879, 0.1147], ["W", 0.4996, 0.3204, 0.0567], ["Se", 0.1664, 0.9876, 0.998], ["Se", 0.1668, 0.987, 0.1136], ["W", 0.6654, 0.6534, 0.0568], ["Se", 0.3331, 0.3211, 0.9986], ["Se", 0.3323, 0.3198, 0.1147], ["W", 0.8327, 0.9886, 0.0565], ["Se", 0.4994, 0.6537, 0.9985], ["Se", 0.4998, 0.6547, 0.115], ["W", 0.6659, 0.1543, 0.0566], ["Se", 0.3331, 0.8205, 0.998], ["Se", 0.333, 0.8212, 0.1147], ["W", 0.8333, 0.4883, 0.0567], ["Se", 0.5, 0.1547, 0.9983], ["Se", 0.4989, 0.1533, 0.1147], ["W", 0.0003, 0.8203, 0.0563], ["Se", 0.6659, 0.4867, 0.9988], ["Se", 0.6661, 0.4873, 0.1149], ["W", 0.9988, 0.3202, 0.0566], ["Se", 0.6657, 0.9877, 0.9984], ["Se", 0.6659, 0.9875, 0.1147], ["O", 0.3622, 0.547, 0.3802], ["O", 0.4861, 0.9162, 0.7096], ["O", 0.0297, 0.1043, 0.4194], ["Si", 0.6081, 0.8245, 0.3375], ["O", 0.3937, 0.2488, 0.3803], ["O", 0.9447, 0.3539, 0.4462], ["O", 0.4896, 0.6014, 0.4613], ["O", 0.1155, 0.6068, 0.4777], ["O", 0.7234, 0.3812, 0.3941], ["O", 0.1861, 0.5274, 0.885], ["Si", 0.1614, 0.8807, 0.663], ["Si", 0.5137, 0.5141, 0.5009], ["O", 0.5278, 0.3906, 0.4722], ["O", 0.5378, 0.7203, 0.6821], ["Si", 0.4407, 0.7583, 0.7117], ["O", 0.1778, 0.8569, 0.2111], ["O", 0.0044, 0.78, 0.6507], ["O", 0.7512, 0.8383, 0.3241], ["Si", 0.3889, 0.1622, 0.6675], ["O", 0.9494, 0.968, 0.2645], ["O", 0.1883, 0.8403, 0.5274], ["Si", 0.8523, 0.062, 0.7388], ["O", 0.967, 0.1115, 0.6996], ["O", 0.6484, 0.8853, 0.5643], ["O", 0.7797, 0.4544, 0.3044], ["O", 0.2922, 0.6679, 0.6897], ["Si", 0.9541, 0.9612, 0.4476], ["O", 0.6417, 0.7299, 0.8225], ["Si", 0.8728, 0.583, 0.2714], ["O", 0.1868, 0.411, 0.4679], ["Si", 0.0401, 0.5242, 0.7715], ["O", 0.4518, 0.1304, 0.6209], ["O", 0.4662, 0.1359, 0.7107], ["Si", 0.8558, 0.6623, 0.6674], ["O", 0.6093, 0.5823, 0.3838], ["O", 0.7733, 0.148, 0.7347], ["Si", 0.5034, 0.6348, 0.7944], ["Si", 0.0719, 0.6838, 0.5149], ["O", 0.368, 0.4277, 0.5287], ["O", 0.3861, 0.2671, 0.8461], ["Zn", 0.8046, 0.6719, 0.5547], ["O", 0.9011, 0.0656, 0.5795], ["O", 0.0881, 0.7263, 0.3762], ["O", 0.2495, 0.8557, 0.6231], ["O", 0.7813, 0.6118, 0.8164], ["O", 0.1587, 0.5082, 0.7958], ["Si", 0.226, 0.474, 0.8392], ["Si", 0.339, 0.5887, 0.3284], ["Si", 0.9597, 0.0975, 0.5279], ["O", 0.725, 0.0834, 0.4125], ["O", 0.0525, 0.4903, 0.7144], ["O", 0.064, 0.6737, 0.7833], ["Si", 0.4162, 0.2319, 0.4827], ["Zn", 0.213, 0.2169, 0.3939], ["O", 0.1333, 0.1087, 0.2062], ["O", 0.1328, 0.0733, 0.8334], ["O", 0.1827, 0.8377, 0.7146], ["O", 0.7234, 0.3028, 0.6679], ["O", 0.0401, 0.2404, 0.2653], ["O", 0.4819, 0.708, 0.3076], ["Si", 0.0749, 0.1169, 0.2565], ["O", 0.6288, 0.5951, 0.5356], ["Si", 0.3934, 0.1097, 0.3936], ["O", 0.8479, 0.108, 0.4944], ["Zn", 0.1379, 0.2223, 0.7181], ["Si", 0.6988, 0.821, 0.6863], ["O", 0.2316, 0.6413, 0.3313], ["O", 0.5769, 0.0778, 0.5545], ["O", 0.0385, 0.4108, 0.5368], ["O", 0.9259, 0.0591, 0.7882], ["Si", 0.2571, 0.8069, 0.5719], ["O", 0.7662, 0.7265, 0.6867], ["O", 0.0305, 0.6453, 0.2884], ["O", 0.7799, 0.5511, 0.6259], ["O", 0.0079, 0.8621, 0.4294], ["O", 0.24, 0.9892, 0.383], ["Si", 0.0575, 0.4804, 0.5867], ["O", 0.1171, 0.2975, 0.3598], ["Si", 0.7805, 0.9175, 0.5951], ["O", 0.1954, 0.1827, 0.297], ["O", 0.8934, 0.8678, 0.849], ["Zn", 0.7206, 0.5782, 0.7507], ["Si", 0.7645, 0.3996, 0.6224], ["O", 0.4239, 0.1225, 0.4496], ["Si", 0.9909, 0.9721, 0.8093], ["O", 0.2251, 0.0434, 0.6655], ["Zn", 0.39, 0.9799, 0.7491], ["O", 0.826, 0.8088, 0.5944], ["Si", 0.5295, 0.1821, 0.5723], ["Si", 0.7605, 0.7208, 0.8494], ["Si", 0.1587, 0.3058, 0.306], ["O", 0.3985, 0.8236, 0.5563], ["O", 0.3885, 0.547, 0.8315], ["O", 0.2395, 0.4154, 0.7034], ["O", 0.2682, 0.2498, 0.7645], ["O", 0.0185, 0.8801, 0.7713], ["Si", 0.083, 0.6194, 0.3381], ["O", 0.5842, 0.9322, 0.484], ["Si", 0.2316, 0.3266, 0.5016], ["O", 0.2777, 0.4573, 0.2942], ["O", 0.5675, 0.7861, 0.392], ["Si", 0.5112, 0.6272, 0.4059], ["O", 0.9201, 0.6361, 0.5198], ["O", 0.4281, 0.1923, 0.5354], ["Si", 0.5532, 0.9308, 0.5395], ["O", 0.7408, 0.9363, 0.6476], ["O", 0.1798, 0.3157, 0.8412], ["Si", 0.6534, 0.0943, 0.3639], ["O", 0.1075, 0.2284, 0.5339], ["O", 0.9143, 0.434, 0.6083], ["O", 0.1496, 0.4775, 0.6282], ["Si", 0.2445, 0.2278, 0.8204], ["O", 0.8531, 0.5407, 0.2172], ["O", 0.8393, 0.704, 0.2762], ["O", 0.7699, 0.23, 0.3392], ["O", 0.7912, 0.9036, 0.4427], ["O", 0.7369, 0.9007, 0.735], ["Zn", 0.8313, 0.3473, 0.7237], ["Zn", 0.403, 0.4034, 0.7213], ["Si", 0.0849, 0.8642, 0.3816], ["Si", 0.8086, 0.3866, 0.3503], ["O", 0.9746, 0.468, 0.355], ["Si", 0.7305, 0.0009, 0.4583], ["O", 0.4072, 0.3084, 0.6692], ["Zn", 0.9746, 0.2464, 0.4054], ["Si", 0.0645, 0.4437, 0.4801], ["O", 0.8498, 0.5735, 0.7123], ["O", 0.8874, 0.4181, 0.7839], ["O", 0.6627, 0.3277, 0.5795], ["O", 0.5401, 0.5437, 0.7591], ["Zn", 0.6203, 0.1067, 0.6936], ["O", 0.0018, 0.8821, 0.3396], ["Si", 0.8828, 0.845, 0.3019], ["O", 0.272, 0.2286, 0.4707], ["O", 0.2676, 0.9267, 0.7969], ["O", 0.9838, 0.9821, 0.5034], ["O", 0.5096, 0.0892, 0.3701], ["O", 0.4482, 0.7186, 0.7654], ["Zn", 0.5811, 0.4129, 0.396], ["O", 0.131, 0.643, 0.569], ["Si", 0.1314, 0.8309, 0.7693], ["Si", 0.1838, 0.5089, 0.684], ["O", 0.7239, 0.6572, 0.9005], ["O", 0.6231, 0.9709, 0.3297], ["H", 0.2152, 0.1856, 0.1951], ["H", 0.1447, 0.9197, 0.2128], ["H", 0.8425, 0.4542, 0.2092], ["H", 0.1395, 0.7972, 0.2375], ["H", 0.7576, 0.7176, 0.927], ["H", 0.8471, 0.5836, 0.8227], ["H", 0.2013, 0.5034, 0.9156], ["H", 0.3969, 0.1919, 0.8549]]}, "definitions": "The barrier for holes is the channel's valence edge less the insulator's, and that for electrons is the insulator's conduction edge less the channel's. By our own rule, the glass's valence edge passes over one filled level for every 20 anions, which in oxides usually puts it 0.2 to 0.7 eV under the highest, and with nitrogen can put it further. Its conduction edge passes over up to as many empty levels that are spread over fewer than ten atoms.", "run_times": ["r²SCAN and HSE06 on the channel in our DFT code, 2 runs (3 to 12 atoms): 24 to 45 s each on 16 vCPUs (AMD EPYC, Intel Xeon).", "melt, quench and vibrations of the glass with PET-MAD, 6 runs (112 atoms): 1,899 to 2,480 s each on 4 vCPUs (AMD EPYC).", "r²SCAN relaxation of the glass in our DFT code, 6 runs (112 atoms): 128 to 332 s each on 16 vCPUs (AMD EPYC).", "levels of the glass in our DFT code, once with HSE06 and twice with dielectric-dependent PBE0, 6 runs (112 atoms): 210 to 525 s each on 16 vCPUs (AMD EPYC, Intel Xeon).", "melt and quench of the film with PET-MAD, 16 runs (152 atoms): 908 to 1,952 s each on 4 vCPUs (AMD EPYC, Intel Xeon).", "relaxation of the sheet on the film with PET-MAD and D3, 16 runs (188 atoms): 293 to 1,693 s each on 4 vCPUs (AMD EPYC, Intel Xeon).", "r²SCAN+rVV10 relaxation of the stack in our DFT code, 16 runs (188 atoms): 81 to 198 s each on 16 vCPUs (AMD EPYC, Intel Xeon)."]}